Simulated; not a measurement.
{"formula": "AgGaTe2", "space_group": "I-42d", "property": "spin–orbit splittings at the band edges", "method": {"name": "r²SCAN with spin–orbit coupling", "program": "dft", "known_error": "In our tests on 11 semiconductors with no atom heavier than tellurium, r²SCAN's split-off energies were typically 5% under the measured ones (in Carrier and Wei, arXiv:cond-mat/0403409), while its gaps are usually too narrow, and its spin splittings have had only one test against measurement (Sakano et al., arXiv:1205.3005)."}, "notes": ["The bands, and so the gap, were made self-consistent with spin–orbit coupling, with no atom moved.", "Coordinates of k are in the reciprocal axes of the conventional cell.", "The remaining notes are on the crystal's structure and ground state.", "r²SCAN+rVV10 puts Cu's and Ag's filled d levels too high, so such a compound's gap is typically 0.6 to 1.1 eV too narrow, and can close.", "With spin–orbit coupling a gap in r²SCAN+rVV10 is usually too narrow, so it needn't be nearer the real one than the gap without."], "caution": "The crystal's structure or ground state is in some doubt; see the notes after the results.", "values": {"r²SCAN_gap_without_the_coupling_eV": 0.8, "r²SCAN_gap_with_the_coupling_eV": 0.62, "valence_top_at": "near k = (0.02, 0, 0)", "conduction_bottom_at": "Γ", "valence_split_off_energy_eV": 0.68, "valence_spin_splitting_meV": 14, "valence_spin_splitting_coefficient_α_eV_Å": 0.44, "conduction_spin_splitting_meV": 0, "conduction_spin_splitting_coefficient_α_eV_Å": 0.12}, "measured": ["The measured band gap is 1.32 eV, at an unstated temperature, taken here to be of the form with space group I-42d (quoted by Atuchin et al., RSC Advances, 2018).", "A measured gap includes the effects of vibrations and of spin–orbit coupling, which usually narrow it, and an optical one is lower again by the exciton's binding. Where the gap is indirect, a value that isn't said to be direct or indirect may be the lowest direct gap.", "Measured: band gap 1.15 eV.", "Measured: band gap 1.32 eV (chalcopyrite, 300 K).", "Measured: band gap 1.31 eV (chalcopyrite, 300 K, direct)."], "structure": {"cell": {"a": 6.327, "c": 12.05}, "sites": [["Ag", "4a", 0, 0, 0], ["Ga", "4b", 0, 0, 0.5], ["Te", "8d", 0.2684, 0.25, 0.125]], "relaxed_in": "r²SCAN+rVV10", "starting_structure": "a measured one from the Crystallography Open Database"}, "ground_state": {"method": "r²SCAN+rVV10", "program": "dft", "energy_above_hull_meV_per_atom": 0, "magnetic_order": "none"}, "notes_on_the_results": {"notes": ["Without the coupling, the valence edge at Γ has three levels within 179 meV. With it, the second pair of levels there lies 124 meV lower than the first, and the third 758 meV lower. That fits one threefold level which the crystal field has split, with a split-off energy of 682 meV, though the levels' orbitals weren't examined.", "Without the coupling, the conduction edge isn't a threefold level that lies clear of the other bands, so it gets no split-off energy.", "Spins at the valence edge: the band's two branches lie 14 meV apart. The edge lies 0.015 Å⁻¹ from Γ, where time reversal makes them meet, and 3.1 meV higher than the band there. Near Γ they part by 2αk, with a linear coefficient α of 0.44 eV Å across [0 0 1] and next to nothing along it. The spins turn the opposite way to k as k goes round the point, in Dresselhaus's pattern. Their component along any one axis makes up at most 50% of their squared length, with each direction of k weighted by its splitting squared.", "Spins at the conduction edge: the band's two branches lie within 1 meV of each other. Near Γ they part by 2αk, with a linear coefficient α of 0.12 eV Å across [0 0 1] and next to nothing along it. The spins turn the opposite way to k as k goes round the point, in Dresselhaus's pattern. Their component along any one axis makes up at most 50% of their squared length, with each direction of k weighted by its splitting squared.", "The remaining notes are on the crystal's structure and ground state.", "Learned potentials relaxed some other structures of this formula and put them higher, and DFT didn't calculate them, so one may still be lower."]}, "run_times": {"this_property": ["r²SCAN single point, 2 runs (8 atoms): 5 s (36 k-points) and 12 s (147 k-points) on 4 vCPUs (AMD EPYC).", "r²SCAN single point with band energies, 2 runs (8 atoms, 5×5×5 k-mesh): 9 s (bands at 3 k-points) and 23 s (bands at 61 k-points) on 4 vCPUs (AMD EPYC).", "r²SCAN+SOC single point with band energies (8 atoms, 75 k-points, with a search for the band edges): 97 s on 16 vCPUs (AMD EPYC).", "Together these used 29 vCPU-minutes."]}}